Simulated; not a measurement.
{"formula": "Pt3AuZn6", "space_group": "P2_1/m", "property": "orbital make-up of the electronic states", "method": {"name": "r²SCAN, with Löwdin's projections of the states", "program": "our DFT code", "known_error": "In our tests on 61 crystals, our DFT code and VASP agreed within 0.05 eV on a centre and 1 point on a share nine times in ten, but another choice of orbitals often changes a share by 10 to 60% of itself, and typically moves a centre by 0.1 eV, or by 0.3 for an early metal's d and 0.7 for a metal's p."}, "notes": ["Our DFT code projects the states on free atoms' orbitals, made orthogonal by Löwdin's method, and our own script averages over energy, so counts and shares are approximate.", "A shell's centre is the mean energy of the middle 80% of its filled states, over all its element's atoms, and its marks are the means around their 10% and 90% points. Its count includes its share of the bonds, so a formally empty shell has one too.", "In our tests against measurement (in arXiv:1505.05245 and arXiv:2007.11150), r²SCAN put the d states of Zn and Cd 1.6 to 3.2 eV too high.", "Energies are from the Fermi level, and states are counted down to −12 eV, or −17 for Zn 3d. A shell may have gaps between its marks, so its centre is a mean and needn't be a level. Weight in a distant band can pull a mark far out, and the centre too.", "Densities of states are of both spins, and are converged to about 5%, except beside narrow peaks and in dips. Those at the Fermi level are averaged over about 0.1 eV, so beside a steep edge they take in its tail.", "These states are calculated without spin–orbit coupling, which would split Au 5d and Pt 5d."], "caution": "Some of these results are doubtful; see the notes after them.", "values": {"filled_shells": {"Pt 5d": {"electrons_per_atom": 9.3, "centre_eV": -3.55, "lower_mark_eV": -6.2, "upper_mark_eV": -1.8}, "Au 5d": {"electrons_per_atom": 9.7, "centre_eV": -5.31, "lower_mark_eV": -7.4, "upper_mark_eV": -3.4}, "Zn 3d": {"electrons_per_atom": 10.0, "centre_eV": -7.73, "lower_mark_eV": -8.3, "upper_mark_eV": -6.8}}, "states_at_the_fermi_level_per_eV_per_atom": 0.27, "mean_states_per_eV_per_atom_in_ranges_from_the_fermi_level": {"−1.5 to 0 eV": 0.3, "−0.3 to 0 eV": 0.27, "0 to 0.3 eV": 0.27, "0 to 1.5 eV": 0.27}, "shares_at_the_fermi_level_percent": {"Pt 5d": 25, "Au 5d": 3, "Zn 3d": 2, "the rest": 70}, "states_at_the_fermi_level_per_eV_per_atom_of_its_element": {"Pt 5d": 0.23, "Au 5d": 0.079, "Zn 3d": 0.007}}, "structure": {"cell": {"a": 7.252, "b": 4.48, "c": 9.469, "beta": 109.76}, "sites": [["Pt", "2e", 0.0858, 0.25, 0.2188], ["Pt", "2e", 0.3031, 0.25, 0.022], ["Pt", "2e", 0.671, 0.25, 0.6311], ["Au", "2e", 0.8788, 0.25, 0.4236], ["Zn", "2e", 0.0776, 0.25, 0.7298], ["Zn", "2e", 0.2881, 0.25, 0.5158], ["Zn", "2e", 0.4846, 0.25, 0.3233], ["Zn", "2e", 0.5011, 0.25, 0.835], ["Zn", "2e", 0.6975, 0.25, 0.1288], ["Zn", "2e", 0.8955, 0.25, 0.928]], "relaxed_in": "r²SCAN", "starting_structure": "a calculated one from the Alexandria database"}, "ground_state": {"method": "r²SCAN", "program": "our DFT code", "energy_above_hull_meV_per_atom": 48, "magnetic_order": "none"}, "notes_on_the_results": {"notes": ["Within 1.5 eV of the Fermi level the density of states, per eV and atom and averaged over about 0.1 eV, is highest (0.42) at the lower end of that range. Within 1.5 eV of the Fermi level it is lowest (0.25) at +1.20 eV.", "The rest of the states lies in shells that aren't named, such as most elements' outer s, or in no orbital, as between the atoms. At the Fermi level it is so large that the named shells are a poor description. Most metals' empty p shells aren't projected on, so their neighbours' counts and shares take in part of that weight."]}, "run_times": {"this_property": ["Our DFT code, r²SCAN single point with density of states (20 atoms, 160 k-points, 1,200-point k-mesh for the density of states): 2.1 min on 16 vCPUs (Intel Xeon)."]}}